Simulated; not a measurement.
{"formula": "Sc2Nb3Ge4", "space_group": "Pnma", "property": "orbital make-up of the electronic states", "method": {"name": "r²SCAN, with Löwdin's projections of the states", "program": "our DFT code", "known_error": "In our tests on 61 crystals, our DFT code and VASP agreed within 0.05 eV on a centre and 1 point on a share nine times in ten, but another choice of orbitals often changes a share by 10 to 60% of itself, and typically moves a centre by 0.1 eV, or by 0.3 for an early metal's d and 0.7 for a metal's p."}, "notes": ["Our DFT code projects the states on free atoms' orbitals, made orthogonal by Löwdin's method, and our own script averages over energy, so counts and shares are approximate.", "A shell's centre is the mean energy of the middle 80% of its filled states, over all its element's atoms, and its marks are the means around their 10% and 90% points. Its count includes its share of the bonds, so a formally empty shell has one too.", "Energies are from the Fermi level, and states are counted down to −17 eV. A shell may have gaps between its marks, so its centre is a mean and needn't be a level. Weight in a distant band can pull a mark far out, and the centre too.", "Densities of states are of both spins, and are converged to about 5%, except beside narrow peaks and in dips. Those at the Fermi level are averaged over about 0.1 eV, so beside a steep edge they take in its tail.", "The rest of the states lies in shells that aren't named, such as most elements' outer s, or in no orbital, as between the atoms. Most metals' empty p shells aren't projected on, so their neighbours' counts and shares take in part of that weight.", "The d shell of Sc is wide enough to take in part of the neighbours' states, so its weight in the filled states and at the Fermi level can be too high."], "structure": {"cell": {"a": 6.829, "b": 13.271, "c": 7.006}, "sites": [["Sc", "8d", 0.0066, 0.0947, 0.1772], ["Nb", "4c", 0.1667, 0.25, 0.5111], ["Nb", "8d", 0.157, 0.6261, 0.3282], ["Ge", "4c", 0.0431, 0.25, 0.8884], ["Ge", "4c", 0.3072, 0.25, 0.1469], ["Ge", "8d", 0.1821, 0.0396, 0.5342]], "relaxed_in": "r²SCAN", "starting_structure": "a calculated one from the Materials Project"}, "values": {"filled_shells": {"Sc 3d": {"electrons_per_atom": 1.9, "centre_eV": -1.88, "lower_mark_eV": -6.1, "upper_mark_eV": -0.4}, "Nb 4d": {"electrons_per_atom": 4.4, "centre_eV": -2.18, "lower_mark_eV": -5.9, "upper_mark_eV": -0.5}, "Ge 4s": {"electrons_per_atom": 1.3, "centre_eV": -9.12, "lower_mark_eV": -10.7, "upper_mark_eV": -6.1}, "Ge 4p": {"electrons_per_atom": 3.0, "centre_eV": -3.12, "lower_mark_eV": -5.7, "upper_mark_eV": -1.3}}, "states_at_the_fermi_level_per_eV_per_atom": 0.33, "mean_states_per_eV_per_atom_in_ranges_from_the_fermi_level": {"−1.5 to 0 eV": 0.66, "−0.3 to 0 eV": 0.4, "0 to 0.3 eV": 0.26, "0 to 1.5 eV": 0.42}, "shares_at_the_fermi_level_percent": {"Nb 4d": 61, "Sc 3d": 20, "Ge 4p": 13, "Ge 4s": 1, "the rest": 4}, "states_at_the_fermi_level_per_eV_per_atom_of_its_element": {"Sc 3d": 0.3, "Nb 4d": 0.61, "Ge 4s": 0.005, "Ge 4p": 0.098}}, "ground_state": {"method": "r²SCAN", "program": "our DFT code", "energy_above_hull_meV_per_atom": 0, "magnetic_order": "none"}, "notes_on_the_results": {"notes": ["Within 1.5 eV of the Fermi level the density of states, per eV and atom and averaged over about 0.1 eV, is highest (0.96) at −0.85 eV. It stays above half of that from −1.48 to −0.33 eV. Within 1.5 eV of the Fermi level it is lowest (0.22) at +0.30 eV."]}, "run_times": {"this_property": ["Our DFT code, r²SCAN single point with density of states (36 atoms, 75 k-points, 500-point k-mesh for the density of states): 3.1 min on 16 vCPUs (AMD EPYC)."]}}